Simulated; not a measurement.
{"formula": "Y4GeSe3", "space_group": "I4/mmm", "property": "orbital make-up of the electronic states", "method": {"name": "r²SCAN, with Löwdin's projections of the states", "program": "our DFT code", "known_error": "In our tests on 61 crystals, our DFT code and VASP agreed within 0.05 eV on a centre and 1 point on a share nine times in ten, but another choice of orbitals often changes a share by 10 to 60% of itself, and typically moves a centre by 0.1 eV, or by 0.3 for an early metal's d and 0.7 for a metal's p."}, "notes": ["Our DFT code projects the states on free atoms' orbitals, made orthogonal by Löwdin's method, and our own script averages over energy, so counts and shares are approximate.", "A shell's centre is the mean energy of the middle 80% of its filled states, over all its element's atoms, and its marks are the means around their 10% and 90% points. Its count includes its share of the bonds, so a formally empty shell has one too.", "Energies are from the Fermi level, and states are counted down to −17 eV. A shell may have gaps between its marks, so its centre is a mean and needn't be a level. Weight in a distant band can pull a mark far out, and the centre too.", "Densities of states are of both spins, and are converged to about 5%, except beside narrow peaks and in dips. Those at the Fermi level are averaged over about 0.1 eV, so beside a steep edge they take in its tail.", "The rest of the states lies in shells that aren't named, such as most elements' outer s, or in no orbital, as between the atoms. Most metals' empty p shells aren't projected on, so their neighbours' counts and shares take in part of that weight.", "The d shell of Y is wide enough to take in part of the neighbours' states, so its weight in the filled states and at the Fermi level can be too high.", "These states are calculated without spin–orbit coupling, which would split Se 4p."], "values": {"filled_shells": {"Y 4d": {"electrons_per_atom": 2.1, "centre_eV": null, "lower_mark_eV": null, "upper_mark_eV": -0.5}, "Ge 4s": {"electrons_per_atom": 1.3, "centre_eV": -8.73, "lower_mark_eV": -9.0, "upper_mark_eV": -7.5}, "Ge 4p": {"electrons_per_atom": 3.3, "centre_eV": -2.22, "lower_mark_eV": -3.7, "upper_mark_eV": -1.5}, "Se 4p": {"electrons_per_atom": 4.6, "centre_eV": -5.02, "lower_mark_eV": -6.0, "upper_mark_eV": -4.0}}, "states_at_the_fermi_level_per_eV_per_atom": 0.33, "mean_states_per_eV_per_atom_in_ranges_from_the_fermi_level": {"−1.5 to 0 eV": 0.18, "−0.3 to 0 eV": 0.3, "0 to 0.3 eV": 0.37, "0 to 1.5 eV": 0.56}, "shares_at_the_fermi_level_percent": {"Y 4d": 82, "Se 4p": 7, "Ge 4p": 5, "the rest": 6}, "states_at_the_fermi_level_per_eV_per_atom_of_its_element": {"Y 4d": 0.55, "Ge 4s": 0.003, "Ge 4p": 0.13, "Se 4p": 0.06}}, "structure": {"cell": {"a": 5.786, "c": 11.654}, "sites": [["Y", "4c", 0, 0.5, 0], ["Y", "4e", 0, 0, 0.2416], ["Ge", "2a", 0, 0, 0], ["Se", "2b", 0, 0, 0.5], ["Se", "4d", 0, 0.5, 0.25]], "relaxed_in": "r²SCAN", "starting_structure": "a calculated one from the Alexandria database"}, "ground_state": {"method": "r²SCAN", "program": "our DFT code", "energy_above_hull_meV_per_atom": 0, "magnetic_order": "none"}, "notes_on_the_results": {"notes": ["Part of Y 4d lies far down, among the s bands, which pull its lower mark down to −9.8 eV, and can pull its centre too, which comes out at −3.61 eV, so neither is given as a value.", "Within 1.5 eV of the Fermi level the density of states, per eV and atom and averaged over about 0.1 eV, is highest (0.82) at the upper end of that range. Within 1.5 eV of the Fermi level it is lowest (0.072) at −1.30 eV."]}, "run_times": {"this_property": ["Our DFT code, r²SCAN single point with density of states (8 atoms, 7×7×7 k-mesh, 13×13×13 k-mesh for the density of states): 17 s on 16 vCPUs (AMD EPYC)."]}}